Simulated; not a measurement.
{"formula": "CaLu2O4", "space_group": "Cmcm", "property": "infrared spectrum", "method": {"name": "r²SCAN, from the harmonic vibrations at Γ and the Born charges", "program": "dft", "known_error": "In our tests of r²SCAN on 200 measured infrared and Raman lines of 41 crystals, half of the frequencies were within 1.6% and nine in ten within 7%, soft ones worst, but no intensity was compared with a measurement."}, "notes": ["By symmetry, the optical modes are 6Ag + 4B1g + 2B2g + 6B3g, seen in Raman spectra alone; 7B1u + 7B2u + 4B3u, seen in infrared spectra alone; and 3Au, seen in neither.", "Only a few kinds of bond are examined in naming a mode's motion, so it may also stretch others.", "The lines are at their harmonic, transverse frequencies. Stability away from Γ wasn't calculated. Intensities are areas, averaged over directions and for a mole of the formula as it's written. A relative one has the largest as 100, and is null where symmetry forbids the line. Brackets give the direction of the field that is absorbed. Only the main shares of the kinetic energy are given.", "The remaining notes are on the crystal's structure and ground state.", "The gap in r²SCAN is typically 20 to 30% too narrow, by our tests."], "values": {"infrared_active_lines": 18, "strongest_line_cm-1": 275, "its_intensity_km_per_mol": 1972, "total_intensity_km_per_mol": 5497, "highest_polar_longitudinal_frequency_cm-1": 628, "lines": [{"frequency_cm-1": 36, "symmetry": "Au", "relative_intensity": null, "raman_active": false, "kinetic_energy": "Lu 91%"}, {"frequency_cm-1": 53, "symmetry": "B1u (∥ c)", "relative_intensity": 2, "raman_active": false, "kinetic_energy": "Lu 70%, O 20%"}, {"frequency_cm-1": 87, "symmetry": "B2g", "relative_intensity": null, "raman_active": true, "kinetic_energy": "Lu 99%"}, {"frequency_cm-1": 88, "symmetry": "B1g", "relative_intensity": null, "raman_active": true, "kinetic_energy": "Lu 97%"}, {"frequency_cm-1": 120, "symmetry": "B3u (∥ a)", "relative_intensity": 0, "raman_active": false, "kinetic_energy": "Ca 70%, O 15%, Lu 15%"}, {"frequency_cm-1": 124, "symmetry": "B1g", "relative_intensity": null, "raman_active": true, "kinetic_energy": "Ca 82%, O 16%"}, {"frequency_cm-1": 124, "symmetry": "B2u (∥ b)", "relative_intensity": 0, "raman_active": false, "kinetic_energy": "Lu 87%"}, {"frequency_cm-1": 125, "symmetry": "B3g", "relative_intensity": null, "raman_active": true, "kinetic_energy": "Lu 96%"}, {"frequency_cm-1": 142, "symmetry": "Ag", "relative_intensity": null, "raman_active": true, "kinetic_energy": "Lu 64%, Ca 28%"}, {"frequency_cm-1": 142, "symmetry": "B1u (∥ c)", "relative_intensity": 15, "raman_active": false, "kinetic_energy": "Ca 57%, O 22%, Lu 21%"}, {"frequency_cm-1": 166, "symmetry": "Ag", "relative_intensity": null, "raman_active": true, "kinetic_energy": "Lu 99%"}, {"frequency_cm-1": 193, "symmetry": "B3g", "relative_intensity": null, "raman_active": true, "kinetic_energy": "Lu 91%"}, {"frequency_cm-1": 201, "symmetry": "B3g", "relative_intensity": null, "raman_active": true, "kinetic_energy": "Ca 86%"}, {"frequency_cm-1": 216, "symmetry": "B2u (∥ b)", "relative_intensity": 8, "raman_active": false, "kinetic_energy": "Ca 51%, O 45%"}, {"frequency_cm-1": 250, "symmetry": "B1u (∥ c)", "relative_intensity": 4, "raman_active": false, "kinetic_energy": "O 66%, Ca 18%, Lu 16%"}, {"frequency_cm-1": 274, "symmetry": "B2u (∥ b)", "relative_intensity": 46, "raman_active": false, "kinetic_energy": "O 66%, Lu 22%", "motion": "stretches Lu–O"}, {"frequency_cm-1": 275, "symmetry": "B3u (∥ a)", "relative_intensity": 100, "raman_active": false, "kinetic_energy": "O 80%", "motion": "stretches Lu–O and Ca–O"}, {"frequency_cm-1": 277, "symmetry": "Au", "relative_intensity": null, "raman_active": false, "kinetic_energy": "O 91%", "motion": "stretches Lu–O"}, {"frequency_cm-1": 285, "symmetry": "Ag", "relative_intensity": null, "raman_active": true, "kinetic_energy": "Ca 67%, Lu 32%"}, {"frequency_cm-1": 306, "symmetry": "B1u (∥ c)", "relative_intensity": 44, "raman_active": false, "kinetic_energy": "O 89%", "motion": "stretches Lu–O and Ca–O"}, {"frequency_cm-1": 312, "symmetry": "B1g", "relative_intensity": null, "raman_active": true, "kinetic_energy": "O 84%, Ca 16%", "motion": "stretches Ca–O"}, {"frequency_cm-1": 321, "symmetry": "B3u (∥ a)", "relative_intensity": 0, "raman_active": false, "kinetic_energy": "O 90%", "motion": "stretches Ca–O"}, {"frequency_cm-1": 333, "symmetry": "B2u (∥ b)", "relative_intensity": 39, "raman_active": false, "kinetic_energy": "O 73%, Ca 26%", "motion": "stretches Ca–O and Lu–O"}, {"frequency_cm-1": 352, "symmetry": "B1u (∥ c)", "relative_intensity": 2, "raman_active": false, "kinetic_energy": "O 90%", "motion": "stretches Lu–O"}, {"frequency_cm-1": 377, "symmetry": "Ag", "relative_intensity": null, "raman_active": true, "kinetic_energy": "O 93%", "motion": "stretches Lu–O and Ca–O"}, {"frequency_cm-1": 378, "symmetry": "B2g", "relative_intensity": null, "raman_active": true, "kinetic_energy": "O 99%", "motion": "stretches Lu–O"}, {"frequency_cm-1": 383, "symmetry": "B3g", "relative_intensity": null, "raman_active": true, "kinetic_energy": "O 98%", "motion": "stretches Lu–O"}, {"frequency_cm-1": 384, "symmetry": "B1g", "relative_intensity": null, "raman_active": true, "kinetic_energy": "O 99%", "motion": "stretches Lu–O"}, {"frequency_cm-1": 397, "symmetry": "Au", "relative_intensity": null, "raman_active": false, "kinetic_energy": "O 100%", "motion": "stretches Lu–O"}, {"frequency_cm-1": 401, "symmetry": "B3u (∥ a)", "relative_intensity": 0, "raman_active": false, "kinetic_energy": "O 100%", "motion": "stretches Lu–O"}, {"frequency_cm-1": 418, "symmetry": "B3g", "relative_intensity": null, "raman_active": true, "kinetic_energy": "O 99%", "motion": "stretches Lu–O and Ca–O"}, {"frequency_cm-1": 426, "symmetry": "B2u (∥ b)", "relative_intensity": 0, "raman_active": false, "kinetic_energy": "O 100%", "motion": "stretches Lu–O"}, {"frequency_cm-1": 436, "symmetry": "Ag", "relative_intensity": null, "raman_active": true, "kinetic_energy": "O 99%", "motion": "stretches Lu–O"}, {"frequency_cm-1": 477, "symmetry": "B1u (∥ c)", "relative_intensity": 13, "raman_active": false, "kinetic_energy": "O 98%", "motion": "stretches Lu–O"}, {"frequency_cm-1": 507, "symmetry": "B2u (∥ b)", "relative_intensity": 0, "raman_active": false, "kinetic_energy": "O 91%"}, {"frequency_cm-1": 507, "symmetry": "Ag", "relative_intensity": null, "raman_active": true, "kinetic_energy": "O 98%", "motion": "stretches Ca–O and Lu–O"}, {"frequency_cm-1": 565, "symmetry": "B2u (∥ b)", "relative_intensity": 0, "raman_active": false, "kinetic_energy": "O 99%", "motion": "stretches Lu–O"}, {"frequency_cm-1": 583, "symmetry": "B1u (∥ c)", "relative_intensity": 3, "raman_active": false, "kinetic_energy": "O 100%", "motion": "stretches Lu–O"}, {"frequency_cm-1": 625, "symmetry": "B3g", "relative_intensity": null, "raman_active": true, "kinetic_energy": "O 94%", "motion": "stretches Lu–O"}]}, "structure": {"cell": {"a": 3.231, "b": 10.742, "c": 10.746}, "sites": [["Ca", "4c", 0, 0.1129, 0.25], ["Lu", "8f", 0, 0.3675, 0.074], ["O", "4a", 0, 0, 0], ["O", "4c", 0, 0.4622, 0.25], ["O", "8f", 0, 0.267, 0.6127]], "relaxed_in": "r²SCAN", "starting_structure": "a guess, made by putting other elements into a known structure and scaling its cell"}, "ground_state": {"method": "r²SCAN", "program": "dft", "energy_above_hull_meV_per_atom": 44, "magnetic_order": "none"}, "notes_on_the_results": {"notes": ["The Born charges, as means over directions and each element's atoms, are 2.48 for Ca, 3.68 for Lu and −2.46 for O. A line's dipole needn't follow from the mean Born charges, since their principal values run from −3.11 to −1.57 for O.", "The remaining notes are on the crystal's structure and ground state.", "Another structure of this formula, a measured one (COD 2002246) in space group Pnma, lies 12 meV per atom below the crystal."]}, "run_times": {"this_property": ["r²SCAN DFPT Γ-point phonons, permittivity and Born charges with their ground state (14 atoms, 80 k-points, further k-points of its own for the field's response): 24 s on 16 vCPUs (AMD EPYC)."]}}